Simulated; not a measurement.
{"property": "binding of a point defect to a dislocation", "host": "BP", "host_structure": "zinc-blende", "dislocation": "30° Shockley partial", "burgers_vector": "1/6⟨112⟩, 1.85 Å long", "line": "⟨110⟩", "glide_plane": "{111}", "core": "P core", "form": "glide set, with its core atoms paired along the line", "defect": "interstitial H", "series": ["Interstitials at the 30° Shockley partial (P core) in BP, by defect", "Interstitial H at the dislocations of BP, by dislocation"], "definition": "The defect's energy in the perfect crystal less that at its best place found at the core, each over the same cell without it, so that a positive value means attraction. The defect is defined by the atoms added and removed, and may take any shape. The main value has the Fermi level at the middle of each method's own gap, and on each side the charge that HSE06 makes stable there, among those found. The cores' own bands keep their filling.", "cell": "A periodic cell of 576 atoms, 12.8 Å long along the line, has two straight dislocations of opposite sign, joined by a ribbon of intrinsic stacking fault. Each lies 15 Å from the nearest other, and the cell was strained to cancel its mean stress, except along the line. The two cores are chemically unlike, and can carry opposite charges, which shifts each one's electrostatic potential. One dislocation takes the defect.", "method": "Plane-wave PAW DFT in our DFT code, at 0 K, with no vibrations or spin–orbit coupling. Every run has a cutoff of 330 eV (the middle of its fade, and below the program's default for many elements) and Gaussian smearing of 0.01 eV. r²SCAN relaxed the structures, at its own lattice. The values in HSE06 and a dielectric-dependent r²SCAN hybrid (11.4% exact exchange, which is 1/ε∞ in r²SCAN) are single points on those. Each supercell's energy follows our DFT code's search for lower electronic states, magnetic ones included. The reference is a perfect supercell of 576 atoms with the same length along the line. Forces are under 0.02 eV/Å, at the k-point (¼, ¼, ¼). Charged cells have Kumagai and Oba's correction, with r²SCAN's static permittivity (a mean of 8.8), and the two cells are aligned by the potential at the atoms farthest from the cores. A charge counts only where our own test finds its carriers bound to the defect, and not spread through the cell or along a core. A carrier that only a hybrid's own relaxation would trap is missed.", "search": "At the core the learned potential PET-MAD made 96 relaxations, from unlike hollows and other places and from random leaps. At each charge of the main search another learned potential relaxed 76 starts. DFT relaxed 16 structures: the lowest of those, and at other charges its own lowest and some with a bond opened. The perfect crystal was searched likewise, with 15 in DFT.", "known_errors": "This kind of calculation missed its small check against measurements. In Si, r²SCAN binds neutral O 44% and neutral B 90% more strongly than measured, and neutral Au 53% more weakly, though measurements average over sites. A weaker check of sites, mostly against images of nitride alloys, passed with 9 of 10: in eight cases in GaN, AlN and diamond (four from one experiment) r²SCAN puts the solute on the observed side of the core, as its size alone would, and in GaN it picks the dislocation that gathers more Al, but not the one that gathers more Mg. Binding energies in other hosts, and the charge levels, are unchecked. In 15 repeats, a cell with 1.8 times the atoms changed r²SCAN's binding by 0.025 eV (3%) on average, and by up to 0.08 eV (20%) for a charged dopant in GaAs. In 5, a longer line changed it by 0.016 eV (1%) on average. In 29 random cases, two searches from different seeds, one twice as wide and neither with exchanges of atoms, gave main values within 0.05 eV in 25. For a vacancy and an interstitial in SiC they differed by 0.6 and 0.7 eV (19 and 66%). In 6 cases the energy at some charge differed by over 0.1 eV, so the other charges and the levels are less sure. On 67 bindings in 14 semiconductors, r²SCAN in VASP differed by 0.024 eV (2%) on average, and at most by 0.18 eV (43%), for Cu in InP. That leaves out five in which VASP ended in another spin state, and those in which it gave no value. In 58 tests of r²SCAN, PBEsol and RPBE on small cells, these settings gave forces within 0.5% of those at 600 eV with the default cores.", "doubts": ["A charged defect's binding here includes the electrostatic potential of a charged line, which depends on the distance to the other core, and in a real crystal on its screening."], "charge": {"at_the_core": -1, "in_the_perfect_crystal": 0}, "binding_energy_eV": {"r²SCAN": 2.0, "HSE06": 2.02, "dielectric-dependent r²SCAN hybrid": 2.04}, "agreement": "All find attraction. They span 0.04 eV, or 2% of their mean size.", "by_charge": {"+3": {"r²SCAN at the core": "leaves holes in a band", "r²SCAN in the perfect crystal": "not calculated"}, "+1": {"r²SCAN at the core": "1 B + 1 P at 1.41–1.51 Å, 0.0 μB, and metastable, as freeing carriers to a band gains 0.32 eV", "r²SCAN in the perfect crystal": "1 B + 1 P at 1.29–1.47 Å, 0.0 μB"}, "0": {"r²SCAN at the core": "1 P at 1.41 Å, 1.0 μB", "r²SCAN in the perfect crystal": "1 B at 1.24 Å, 1.0 μB", "binding_eV": {"r²SCAN": 1.55, "HSE06": 1.55}}, "−1": {"r²SCAN at the core": "1 P at 1.44 Å, 0.0 μB", "r²SCAN in the perfect crystal": "4 P + 6 B at 1.92–2.30 Å, 0.0 μB", "binding_eV": {"r²SCAN": 2.31, "HSE06": 2.34}}, "−3": {"r²SCAN at the core": "leaves electrons in a band", "r²SCAN in the perfect crystal": "leaves electrons in a band"}}, "charge_levels": {"about": "Transitions between the charges that count, in eV above the perfect crystal's valence edge, so with no shallow, hydrogen-like ones. HSE06 has only the charges that r²SCAN makes stable, or nearly so, in or near its gap, at the core or in the crystal. The core's are given only within the window in which the clean core stays neutral, as judged by the clean array's bands and by opening a bond to trap two carriers.", "r²SCAN": {"crystal's_gap": 1.42, "in_the_perfect_crystal": {"+1/0": 0.57, "0/−1": 1.01}, "window": [0.15, 1.15], "at_the_core": {"0/−1": 0.25}, "binding_eV_with_the_Fermi_level_at_the_window's_ends": [1.13, 2.31]}, "HSE06": {"crystal's_gap": 1.96, "in_the_perfect_crystal": {"+1/0": 0.96, "0/−1": 1.3}, "window": [0.16, 1.68], "at_the_core": {"0/−1": 0.52}, "binding_eV_with_the_Fermi_level_at_the_window's_ends": [0.76, 2.34]}}, "structures_in_r²SCAN": {"about": "Of the main states. Atoms are given in Å from the guest, with z along the line, and at the core y normal to {111}. The crystal's nearest neighbours are 1.96 Å apart. An interstitial's clean site is the six nearest atoms of the clean cell. A Löwdin charge depends on its basis, and suits only a comparison of the two places.", "clean_core": {"period_ang": 6.42, "in_6.42_ang_of_line": {"rings_of_3_4_5_or_7_atoms": {"5": 3}, "atoms_without_their_four_usual_neighbours": {"P bonded to 3 B and 1 P": 2}}, "shortest_and_longest_bonds_ang": {"B–P": [1.9, 2.08], "P–P": [2.35, 2.35]}, "least_and_greatest_bond_angle_deg": [92, 123]}, "at_the_core": {"ang_from_the_core's_middle": 0.9, "side": "the extra half-plane's (compressed)", "clean_site's_Voronoi_volume_percent_over_the_crystal's": 5.8, "electron's_potential_energy_at_the_clean_site_over_the_far_atoms'_eV": -0.56, "nearest_atoms": "1 P at 1.44 Å", "host_atoms_that_moved_over_0.3_bonds": 0, "Lowdin_charge_e": -0.08, "moment_added_to_the_cell_muB": 0.0, "charge_correction_eV": 0.1, "atoms": ["H 0.00 0.00 0.00", "P 0.16 -0.04 1.43", "P 0.19 -0.05 -2.13", "B -1.48 0.79 -1.46", "B 1.90 0.79 1.26", "P -2.44 0.14 0.16", "B 0.18 -1.96 1.51", "B -1.52 0.80 1.83", "B 0.19 -1.95 -1.76", "P 1.09 -2.55 -0.15", "P 2.81 0.13 -0.36", "B 1.91 0.78 -2.00", "B -2.53 -1.85 0.05", "P -1.26 2.75 -1.09", "P 1.68 2.73 0.93", "P -1.66 -2.54 -1.59", "P -1.66 -2.54 1.63", "B 2.89 -1.84 -0.27", "B 0.67 3.36 -0.78"]}, "in_the_perfect_crystal": {"nearest_atoms": "1 B at 1.24 Å", "host_atoms_that_moved_over_0.3_bonds": 0, "Lowdin_charge_e": 0.03, "moment_added_to_the_cell_muB": 1.0, "guest's_Hirshfeld_moment_muB": 0.04, "relaxation_volume_from_the_cell's_pressure_ang3": 7.1, "atoms": ["H 0.00 0.00 0.00", "B 0.00 -1.24 0.00", "P 0.00 1.57 0.00", "P 0.94 -1.61 1.63", "P -1.88 -1.60 0.00", "P 0.94 -1.60 -1.63", "B 1.89 1.82 0.00", "B -0.95 1.82 1.64", "B -0.95 1.82 -1.64", "B 2.77 -0.88 1.60", "B 2.77 -0.88 -1.60", "B -2.77 -0.88 1.60", "B -2.77 -0.88 -1.60", "B 0.00 -0.88 3.20", "B 0.00 -0.88 -3.20", "P 2.77 1.09 1.60", "P 2.77 1.09 -1.60", "P -2.77 1.09 1.60", "P -2.77 1.09 -1.60", "P 0.00 1.09 3.20", "P 0.00 1.09 -3.20"]}}, "run_times": ["r²SCAN relaxation of the host alone in the dipole's cell, with a search for lower electronic states, in our DFT code (576 atoms): 23 s on one H100.", "a search of a defect's sites and shapes, with the learned potential PET-MAD, 2 runs (576 atoms): 478 to 1,143 s each on 16 vCPUs (AMD EPYC 9755).", "r²SCAN relaxation of the defect in the dipole's cell, with a search for lower electronic states, in our DFT code, 16 runs (577 atoms): 20 to 87 s each on one H100.", "relaxations with a learned potential, and not DFT, 10 runs (577 atoms): 11 to 29 s each on one shared H100.", "r²SCAN relaxation of the host after the guest has left, in the dipole's cell, with a search for lower electronic states, in our DFT code (576 atoms): 20 s on one H100.", "HSE06 single point of the defect in the dipole's cell, with a search for lower electronic states, in our DFT code, 3 runs (577 atoms): 34 to 42 s each on one H100.", "HSE06 single point of the host alone in the dipole's cell, with a search for lower electronic states, in our DFT code (576 atoms): 33 s on one H100.", "r²SCAN relaxation of carriers that the clean core traps, in the dipole's cell, with a search for lower electronic states, in our DFT code, 2 runs (576 atoms): 20 to 26 s each on one H100.", "HSE06 single point of carriers that the clean core traps, in the dipole's cell, with a search for lower electronic states, in our DFT code (576 atoms): 36 s on one H100.", "dielectric-dependent r²SCAN hybrid single point of the defect in the dipole's cell, with a search for lower electronic states, in our DFT code (577 atoms): 45 s on one H100.", "dielectric-dependent r²SCAN hybrid single point of the host alone in the dipole's cell, with a search for lower electronic states, in our DFT code (576 atoms): 44 s on one H100.", "r²SCAN relaxation of the host alone in the perfect supercell, with a search for lower electronic states, in our DFT code (576 atoms): 20 s on one H100.", "r²SCAN relaxation of the defect in the perfect supercell, with a search for lower electronic states, in our DFT code, 15 runs (577 atoms): 18 to 45 s each on one H100.", "HSE06 single point of the defect in the perfect supercell, with a search for lower electronic states, in our DFT code, 3 runs (577 atoms): 35 to 41 s each on one H100.", "HSE06 single point of the host alone in the perfect supercell, with a search for lower electronic states, in our DFT code (576 atoms): 32 s on one H100.", "dielectric-dependent r²SCAN hybrid single point of the defect in the perfect supercell, with a search for lower electronic states, in our DFT code (577 atoms): 42 s on one H100.", "dielectric-dependent r²SCAN hybrid single point of the host alone in the perfect supercell, with a search for lower electronic states, in our DFT code (576 atoms): 41 s on one H100."]}